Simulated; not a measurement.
{"formula": "Cd4OS3", "space_group": "Pmn2_1", "property": "point defect", "of": {"defect": "F on O's site"}, "method": {"name": "HSE06 supercell at one k-point, with the atoms held where r²SCAN left them after a search in PBEsol, and corrected for its size", "program": "VASP 6.6.1, with our DFT code for the band gap and the permittivities, and pydefect 0.10.1 for the correction"}, "notes": ["Charges from +1 to −1 were calculated, in a supercell of 48 atoms whose images lie 9.5 Å apart. There, at one mean-value k-point, away from Γ, VASP relaxed twelve defect structures with PBEsol, and then, with r²SCAN, the best at each charge that the defect held. A relaxation stops, often at its first step in the second functional, once it is predicted to gain under 4 meV more in the first or 8 meV in the second, and that gain is counted. One that runs out of steps may have up to 50 meV left. The size correction (after Kumagai and Oba) uses a static permittivity of 9.5 to 10.3 by axis.", "Only the nearest neighbours are listed, so longer bonds may be left out.", "A shallow level's depth isn't the hybrid's own, since the model takes its mass and permittivity from the study in r²SCAN.", "The remaining notes are on the crystal's structure and ground state.", "The gap of an oxide of Zn, Cd, In or tetravalent Sn in r²SCAN is often half the real one."], "values": {"host_band_gap_eV": 1.77, "stable_charges": [1, 0], "transition_levels": [{"charges": "+1/0", "above_valence_band_eV": 1.75, "below_conduction_band_eV": 0.02, "kind": "shallow donor"}]}, "structure": {"cell": {"a": 8.03, "b": 6.96, "c": 6.507}, "sites": [["Cd", "2a", 0, 0.1262, 0], ["Cd", "2a", 0, 0.8214, 0.4485], ["Cd", "4b", 0.2285, 0.6793, 0.0023], ["O", "2a", 0, 0.8263, 0.1096], ["S", "2a", 0, 0.1543, 0.6091], ["S", "4b", 0.2465, 0.3294, 0.1117]], "relaxed_in": "r²SCAN", "starting_structure": "a calculated one from the Alexandria database"}, "ground_state": {"method": "r²SCAN", "program": "our DFT code", "energy_above_hull_meV_per_atom": 37, "magnetic_order": "none"}, "notes_on_the_results": {"notes": ["VASP then ran HSE06 on two of the defect's structures and on the perfect cell, with the atoms held. Those are the states that were stable in r²SCAN or might become so, and the hybrid hasn't tested any other charge. The valence-band top is the perfect cell's highest level, moved by r²SCAN's step from its k-point to the true top, and the gap of 1.8 eV is HSE06's by our DFT code.", "As the Fermi level rises through the gap, the defect's charge goes from +1 to 0. (+1/0) is shallow: no deeper state of its electron was found, and a hydrogen-like model with a calculated band mass of 0.15 free-electron masses binds it by roughly 0.022 eV. No negative state was found to be stable in the gap.", "Counting from the valence-band top, the study from r²SCAN's energies, in the same gap, has (+1/0) shallow, about 0.022 eV from the conduction-band bottom by a hydrogen-like model.", "At a charge of +1, it has 4 Cd at 2.42 to 2.47 Å, where O had 4 Cd at 2.21 Å."], "on_the_method": {"known_error": "Twenty donors' levels were 0.13 eV from measured ones on average, but the eight deeper than 0.1 eV were 0.3 off and the worst 1.2."}}, "run_times": {"this_property": ["Our DFT code, r²SCAN single point (16 atoms, 36 k-points): 18 s on 4 vCPUs (AMD EPYC).", "Our DFT code, HSE06 single point (16 atoms, 54 k-points): 3.5 min on 16 vCPUs (AMD EPYC).", "Our DFT code, r²SCAN single point with band energies (16 atoms, 54 k-points, bands at 4 k-points): 21 s on 4 vCPUs (AMD EPYC).", "Our DFT code, r²SCAN DFPT Γ-point phonons, permittivity and Born charges with their ground state (16 atoms, 72 k-points, 336-point k-mesh for the density and further k-points of its own for the field's response): 6.7 min on 16 vCPUs (AMD EPYC).", "pydefect, finite-size charge corrections, 12 runs: 2 to 4 s each on 4 vCPUs (AMD EPYC), summing to 33 s.", "Its runs, timed or not, include those on the perfect crystal, and the semilocal search for the defect's structures."]}}